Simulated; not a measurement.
{"formula": "C8H8Br2CoN4", "space_group": "I4_122", "property": "Bader charges", "method": {"name": "r²SCAN+rVV10, with Bader's analysis of the density", "program": "our DFT code", "known_error": "In our tests on over 100 crystals, our DFT code's and VASP's mean charges of an element differed by 0.01 e in the median, and by about 0.3 e at most, in perchlorates, where our DFT code's match a calculation with all the electrons."}, "notes": ["Sites are numbered by element in the order of the structure's list, and are given only where an element's atoms differ by 0.05 e or more.", "A Bader charge is not an oxidation state: in a salt it's usually smaller, and in an alloy it also counts how the atoms share the space.", "Our own script averages the atoms' charges, and gives any maximum of the density on a bond between two like atoms of a non-metal or metalloid to those atoms.", "The remaining notes are on the crystal's structure and ground state.", "Without a U, the gap in r²SCAN+rVV10 of a compound with moments on an open d shell can be several times too narrow.", "r²SCAN+rVV10 can choose the wrong magnetic order, or give one to a crystal that really has none."], "structure": {"cell": {"a": 7.478, "c": 19.612}, "sites": [["Co", "4a", 0, 0, 0], ["C", "8f", 0.583, 0.25, 0.125], ["C", "8f", 0.9403, 0.25, 0.125], ["C", "16g", 0.1621, 0.679, 0.9249], ["N", "16g", 0.1418, 0.6581, 0.1743], ["H", "8f", 0.0849, 0.25, 0.125], ["H", "8f", 0.4386, 0.25, 0.125], ["H", "16g", 0.0919, 0.6141, 0.9663], ["Br", "8d", 0.2437, 0.2437, 0]], "relaxed_in": "r²SCAN+rVV10", "starting_structure": "a measured one from the Crystallography Open Database"}, "values": {"mean_charges_e": {"Co": 1.25, "C": 0.55, "N": -1.34, "H": 0.13, "Br": -0.67}, "charges_of_unlike_sites_e": {"C1": 0.02, "C2": 1.14, "C3": 0.53}, "mean_basin_volumes_Å3": {"Co": 10.3, "C": 10.3, "N": 13.4, "H": 5.5, "Br": 39.1}}, "ground_state": {"method": "r²SCAN+rVV10", "program": "our DFT code", "energy_above_hull_meV_per_atom": 223, "magnetic_order": "antiferromagnetic"}, "notes_on_the_results": {"notes": ["The basins leave out 2% of the cell, where the density is under 0.001 electrons per bohr³."]}, "run_times": {"this_property": ["Our DFT code, r²SCAN+rVV10 single point with Bader charges (46 atoms, 75 k-points, spin-polarised): 73 s on 16 vCPUs (AMD EPYC)."]}}